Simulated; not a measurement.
{"formula": "Ba2MgIn2Sb4", "space_group": "C2/m", "property": "plasma frequency and Fermi velocity", "method": {"name": "r²SCAN+rVV10", "program": "The DFT code and BoltzTraP2 26.3.1", "known_error": "In our tests on 28 metals, its plasma frequencies missed the measured ones by 13% in the median and were mostly too high, most of all in the magnets Fe and FeSn, at 1.7 and 2.6 times the measured."}, "notes": ["BoltzTraP2 interpolated the bands from 1662 irreducible k-points. The sums over the Fermi surface are at 300 K, without spin–orbit coupling. The plasma frequency is Drude's, unscreened. All electrons are taken to have one mean free path λ, which isn't calculated. Correlations that make electrons heavier are left out."], "values": {"plasma_frequency_eV": 3.75, "rms_fermi_velocity_1e5_m_per_s": 8.85, "resistivity_times_mean_free_path_1e-16_ohm_m2": 34.1, "lowest_plasma_frequency_eV": 0.95, "highest_plasma_frequency_eV": 4.63, "resistivity_times_mean_free_path_along_best_axis_1e-16_ohm_m2": 21.0, "resistivity_times_mean_free_path_along_worst_axis_1e-16_ohm_m2": 287}, "structure": {"cell": {"a": 16.853, "b": 5.108, "c": 7.054, "beta": 110.46}, "sites": [["Ba", "4i", 0.1324, 0, 0.6033], ["Mg", "2a", 0, 0, 0], ["In", "4i", 0.3353, 0, 0.0001], ["Sb", "4i", 0.2017, 0, 0.1982], ["Sb", "4i", 0.4922, 0, 0.7367]], "relaxed_in": "r²SCAN+rVV10", "starting_structure": "a calculated one from the Alexandria database"}, "ground_state": {"method": "r²SCAN+rVV10", "program": "dft", "energy_above_hull_meV_per_atom": 63, "magnetic_order": "none"}, "notes_on_the_results": {"notes": ["The plasma frequency is 4.63 eV along c, 4.45 along b and 0.95 normal to the bc plane, with a root mean square of 3.75. On their own k-mesh, these sums have 0.22 states per eV and atom at the Fermi level.", "The resistivity times λ is 21.0 × 10⁻¹⁶ Ω m² along b, 27.1 along c and 287 normal to the bc plane, with a harmonic mean of 34.1."]}, "run_times": {"this_property": ["r²SCAN+rVV10 single point with band energies, 7 runs (9 atoms, 160 k-points): from 12 s (bands at 88 k-points) to 59 s (bands at 1,662 k-points) on 16 vCPUs (AMD EPYC), summing to 2.9 min.", "BoltzTraP2, band interpolation and Boltzmann transport, 4 runs (9 atoms, 3 bands): from 4 s (88 irreducible k-points) to 13 s (1,662 irreducible k-points) on 4 vCPUs (AMD EPYC), summing to 27 s.", "Together these used 48 vCPU-minutes."]}}